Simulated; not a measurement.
{"formula": "CuGaICl3", "space_group": "P1", "property": "orbital make-up of the electronic states", "method": {"name": "r²SCAN+rVV10, with Löwdin's projections of the states", "program": "our DFT code", "known_error": "In our tests on 61 crystals, our DFT code and VASP agreed within 0.05 eV on a centre and 1 point on a share nine times in ten, but another choice of orbitals often changes a share by 10 to 60% of itself, and typically moves a centre by 0.1 eV, or by 0.3 for an early metal's d and 0.7 for a metal's p."}, "notes": ["Our DFT code projects the states on free atoms' orbitals, made orthogonal by Löwdin's method, and our own script averages over energy, so counts and shares are approximate.", "A shell's centre is the mean energy of the middle 80% of its filled states, over all its element's atoms, and its marks are the means around their 10% and 90% points. Its count includes its share of the bonds, so a formally empty shell has one too.", "The shares of the highest filled and the lowest empty state are means over any states that are degenerate with them. Those within 0.3 eV can differ, since a flatter band nearby can outweigh that state.", "The rest of the states lies in shells that aren't named, such as most elements' outer s, or in no orbital, as between the atoms. Most metals' empty p shells aren't projected on, so their neighbours' counts and shares take in part of that weight.", "These states are calculated without spin–orbit coupling, which would split I 5p.", "The remaining notes are on the crystal's structure and ground state.", "r²SCAN binds monovalent Cu in halides too weakly against divalent Cu and the metal, by 0.3 to 0.5 eV for each Cu atom in our tests against measurement. So it makes the real CuCl, CuBr and CuI unstable, and halides with less Cu too stable.", "r²SCAN+rVV10 puts Cu's and Ag's filled d levels too high, so such a compound's gap is typically 1 to 2 eV too narrow, and can close."], "values": {"filled_shells": {"Cu 3d": {"electrons_per_atom": 9.8, "centre_eV": -0.53, "lower_mark_eV": -2.7, "upper_mark_eV": -0.1}, "Ga 4s": {"electrons_per_atom": 0.9, "centre_eV": -9.0, "lower_mark_eV": -16.7, "upper_mark_eV": -5.4}, "Ga 4p": {"electrons_per_atom": 1.6, "centre_eV": null, "lower_mark_eV": null, "upper_mark_eV": -2.9}, "I 5p": {"electrons_per_atom": 5.2, "centre_eV": -2.58, "lower_mark_eV": -4.7, "upper_mark_eV": -0.8}, "Cl 3p": {"electrons_per_atom": 5.4, "centre_eV": -3.92, "lower_mark_eV": -5.9, "upper_mark_eV": -2.2}}, "shares_within_0.3_eV_of_the_valence_band_top_percent": {"Cu 3d": 78, "Cl 3p": 12, "I 5p": 8, "Ga 4p": 1, "the rest": 2}, "shares_within_0.3_eV_of_the_conduction_band_bottom_percent": {"Ga 4s": 41, "Cl 3p": 20, "I 5p": 13, "Cu 3d": 1, "Ga 4p": 1, "the rest": 25}, "shares_of_the_highest_filled_state_percent": {"Cu 3d": 70, "Cl 3p": 14, "I 5p": 14, "the rest": 1}, "shares_of_the_lowest_empty_state_percent": {"Ga 4s": 39, "Cl 3p": 17, "I 5p": 12, "Cu 3d": 1, "the rest": 32}}, "structure": {"cell": {"a": 5.463, "b": 5.7, "c": 6.365, "alpha": 112.29, "beta": 114.54, "gamma": 91.08}, "sites": [["Cu", "1a", 0, 0, 0], ["Ga", "1a", 0.256, 0.7644, 0.5059], ["I", "1a", 0.8495, 0.3861, 0.2448], ["Cl", "1a", 0.1428, 0.0981, 0.7409], ["Cl", "1a", 0.3708, 0.8841, 0.2612], ["Cl", "1a", 0.6148, 0.6633, 0.7578]], "relaxed_in": "r²SCAN+rVV10", "starting_structure": "a calculated one from the Open Quantum Materials Database"}, "ground_state": {"method": "r²SCAN+rVV10", "program": "our DFT code", "energy_above_hull_meV_per_atom": 12, "magnetic_order": "none"}, "notes_on_the_results": {"notes": ["Part of Ga 4p lies far down, among the s bands, which pull its lower mark down to −16.6 eV, and can pull its centre too, which comes out at −8.04 eV, so neither is given as a value.", "Energies are from the valence-band top, and states are counted down to −12 eV, or −17 for Ga 4s, Ga 4p, I 5p and Cl 3p. A shell may have gaps between its marks, so its centre is a mean and needn't be a level. Weight in a distant band can pull a mark far out, and the centre too."]}, "run_times": {"this_property": ["Our DFT code, r²SCAN+rVV10 single point with density of states (6 atoms, 5×5×5 k-mesh, 1,452-point k-mesh for the density of states): 65 s on 16 vCPUs (Intel Xeon)."]}}